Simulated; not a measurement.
{"formula": "Ag5IO6", "space_group": "R-3c", "property": "relaxed structure and ground state", "method": {"name": "optB88-vdW", "program": "VASP 6.6.1", "in_general": "The crystal is relaxed with density functional theory in VASP, a plane-wave PAW code, using optB88-vdW, a nonlocal van der Waals functional, with spin. DFT starts from a learned potential's guess (PET-MAD or PET-OMat) where that lies near the starting structure, and from the starting structure too where the guess goes far. A few collinear magnetic orders are tried wherever a moment survives, and the relaxation keeps the starting symmetry unless such an order lowers it. All this is at 0 K, for perfectly ordered crystals, without zero-point energy, spin–orbit coupling or a Hubbard U. VASP gives the energies, forces and stresses, and our own optimiser moves the atoms and the cell, with the stress corrected for the finite cutoff."}, "structure": {"cell": {"a": 5.946, "c": 32.848}, "sites": [["Ag", "12c", 0, 0, 0.1478], ["Ag", "18e", 0.2954, 0, 0.25], ["I", "6b", 0, 0, 0], ["O", "36f", 0.0571, 0.2931, 0.4664]], "relaxed_in": "optB88-vdW", "starting_structure": "a measured one from the Crystallography Open Database", "before_relaxation": {"space_group": "R-3c", "cell": {"a": 5.937, "c": 32.147}, "sites": [["Ag", "12c", 0, 0, 0.1555], ["Ag", "18e", 0.3046, 0, 0.25], ["I", "6b", 0, 0, 0], ["O", "36f", 0.033, 0.2779, 0.4659]]}}, "values": {"volume_Å3_per_atom": 13.97, "density_g_per_cm3": 7.55, "formation_energy_eV_per_atom": -0.289, "band_gap_eV": 0.09, "least_direct_gap_eV": 0.12, "magnetic_order": "none"}, "measured": ["Measured at an unlisted temperature: a = 5.937 Å and c = 32.147 Å (Kovalevskiy and Jansen, Zeitschrift für anorganische und allgemeine Chemie, 2006; COD 1509923). The relaxed volume is 2.5% larger. In the measured cell, the relaxed fractional coordinates put every atom within 0.25 Å of its measured place."], "notes_on_the_results": {"notes": ["Relaxed Ag₅IO₆: space group R-3c, 24 atoms in the primitive cell, 13.97 Å³ per atom, 7.55 g/cm³", "Neighbours: Ag1 has 6 O (3 at 2.50 and 3 at 2.64 Å) and 3 Ag at 2.98 Å. Ag2 has 6 O (2 at 2.20, 2 at 2.81 and 2 at 2.83 Å, the nearest two 161° apart) and 4 Ag (2 at 2.98 and 2 at 3.04 Å). I has 6 O at 1.94 Å [IO₆ octahedron]. O has 1 I at 1.94 Å and 5 Ag (1 at 2.20 and 4 at 2.50 to 2.83 Å).", "DFT ends in this structure both from the starting structure and from a learned potential's guess.", "Formation energy: −0.289 eV per atom, from fcc Ag (space group Fm-3m), solid I₂ (space group Cmce) and O₂ molecules.", "Magnetism: no moments. No lower state came from starting with parallel or opposed spins.", "Band gap (optB88-vdW): 0.09 eV, indirect, from a point near k = (0, 0.39, 0.24) to Γ. The least direct gap is 0.12 eV, at Γ. Here k is in the reciprocal axes of the conventional cell."]}, "run_times": {"this_calculation": ["VASP, optB88-vdW single point, 11 runs: from 67 s (24 atoms, 49 k-points, light settings) to 7.6 min (48 atoms, 25 k-points, spin-polarised, light settings) on 32 vCPUs, summing to 27 min.", "The learned potential PET-OMat, finite-difference Hessian to precondition DFT's relaxation, 2 runs (24 atoms): 8 to 9 s each on 4 vCPUs (Intel Xeon).", "VASP, optB88-vdW relaxation, 2 runs (24 atoms): 8.8 min (64 k-points, 5 steps) and 9.7 min (32 k-points, 7 steps) on 32 vCPUs (Intel Xeon).", "VASP, optB88-vdW single point with band energies (24 atoms, 196 k-points, bands at 97 k-points): 8.9 min on 32 vCPUs (Intel Xeon).", "Together these used 29 vCPU-hours."]}}